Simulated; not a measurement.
{"formula": "Mn2SnF8", "space_group": "C2/m", "property": "Mössbauer parameters", "of": {"nucleus": "119Sn"}, "method": {"name": "r²SCAN", "program": "dft", "known_error": "In our tests its isomer shifts missed 27 measured ones by 0.12 mm/s on average, and its splittings were typically a quarter off, and too large for tin(II)."}, "notes": ["The parameters are for atoms at rest. Velocities are for the γ ray of 23.87 keV. They are calculated without the U, on the structure and in the magnetic order that r²SCAN+U gave. The splitting has the sign of eQVzz, for the excited level's tabulated quadrupole moment Q of −132 mb (Stone, IAEA, INDC(NDS)-0833, 2021).", "The hyperfine field rests on the calculated magnetic order, leaves out its orbital and dipolar parts, and isn't given as a value. At Sb in Pd₂MnSb it was 15% too large (Phys. Rev. C 13, OSTI 7362589).", "The isomer shift is against CaSnO₃ or SnO₂, from the density at the nucleus by a straight line that is fitted to the measured shifts of 27 sites. How well it ranks similar crystals hasn't been tested.", "Spin–orbit coupling is left out, which can move the gradients at and beside Sn. In our tests it moved some heavy elements' by next to nothing, and Bi's in Bi₂Se₃ by over half.", "The gradients are those of the magnetic state, whose order, uneven filling of the orbitals or slight distortion can give a site a gradient or an asymmetry that the structure's symmetry forbids.", "Where the asymmetry is near 1, the signs and Vzz's axis say little.", "The remaining notes are on the crystal's structure and ground state.", "In our tests on five chlorides and bromides, the gap in r²SCAN with a U was up to 1.5 eV too narrow. We have tested no fluoride, whose gap may be several eV too narrow.", "r²SCAN+U can choose the wrong magnetic order, or give one to a crystal that really has none."], "values": {"sites": {"Sn": {"isomer_shift_mm_per_s": -0.28, "quadrupole_splitting_mm_per_s": 0.41, "Vzz_1e21_V_per_m2": -4.4, "asymmetry": 0.93, "Vzz_axis": "at 23° to its shortest bond (to F)", "contact_hyperfine_field_T": null}}}, "structure": {"cell": {"a": 9.193, "b": 7.054, "c": 4.43, "beta": 104.09}, "sites": [["Mn", "4i", 0.3584, 0, 0.6703], ["Sn", "2a", 0, 0, 0], ["F", "4i", 0.1388, 0, 0.7296], ["F", "4i", 0.4075, 0, 0.2171], ["F", "8j", 0.1289, 0.1998, 0.2443]], "relaxed_in": "r²SCAN+U (U = 1.7 eV on Mn)", "starting_structure": "a calculated one from the Alexandria database"}, "ground_state": {"method": "r²SCAN+U", "program": "dft", "energy_above_hull_meV_per_atom": 44, "magnetic_order": "antiferromagnetic"}, "notes_on_the_results": {"notes": ["At Sn the calculation gives a contact hyperfine field of size 16.7 T.", "By Löwdin's projections, Sn's valence shell holds 0.71 s and 1.21 p electrons, of which the p orbital along the axis of Vzz holds 0.41 electrons, and the two across it 0.40 each on average. These counts move charge from anions to cations, so they compare only between sites with like neighbours, and to about 0.03 electron. In our tests an imbalance of under 0.2 electron followed the gradient poorly. In a few test crystals an s electron was worth about +3.6 mm/s of shift, and a p electron −0.4."]}, "run_times": {"this_property": ["r²SCAN single point, 2 runs (22 atoms, spin-polarised): 10 s (40 k-points) and 20 s (160 k-points) on 16 vCPUs (AMD EPYC).", "r²SCAN single point with electric field gradients (22 atoms, 160 k-points, spin-polarised): 33 s on 16 vCPUs (AMD EPYC).", "r²SCAN single point (22 atoms, 160 k-points, spin-polarised): 40 s on 16 vCPUs (AMD EPYC).", "Together these used 27 vCPU-minutes."]}}